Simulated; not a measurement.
{"formula": "CaCu3Mn4O12", "space_group": "Im-3", "property": "band gap", "method": {"name": "HSE06, without phonons or spin–orbit coupling", "program": "dft", "known_error": "In our tests on 44 magnetic insulators of 3d metals, HSE06 missed the measured gap, mostly an edge of absorption, by 0.7 eV on average, and was usually too wide."}, "notes": ["The least direct gap is taken within one spin.", "HSE06 can hold up moments and open a false gap in a compound that is really a metal, as many with one d electron or a mixed valence are.", "The remaining notes are on the crystal's structure and ground state.", "r²SCAN binds monovalent Cu in oxides too weakly against divalent Cu and the metal, by about 0.1 eV for each Cu atom in our test against measurement. So it makes Cu₂O unstable against CuO and Cu, though the real one is stable.", "r²SCAN+U can choose the wrong magnetic order, or give one to a crystal that really has none."], "structure": {"cell": {"a": 7.2}, "sites": [["Ca", "2a", 0, 0, 0], ["Cu", "6b", 0, 0.5, 0.5], ["Mn", "8c", 0.25, 0.25, 0.25], ["O", "24g", 0, 0.1813, 0.302]], "relaxed_in": "r²SCAN+U (U = 1.7 eV on Mn)", "starting_structure": "a calculated one from the Materials Project"}, "values": {"band_gap_eV": 1.29, "gap_type": "between opposite spins", "valence_top_at": "H", "conduction_bottom_at": "Γ", "least_direct_gap_eV": 2.08, "least_direct_gap_at": "Γ", "sizes_of_the_largest_moments_within_atomic_spheres_μB": {"Mn": 2.61, "Cu": 0.72}}, "ground_state": {"method": "r²SCAN+U", "program": "dft", "energy_above_hull_meV_per_atom": 1, "band_gap_eV": 0.08, "magnetic_order": "ferrimagnetic"}, "notes_on_the_results": {"notes": ["The valence top is in the minority spin, and the conduction bottom in the other.", "The remaining notes are on the crystal's structure and ground state.", "The crystal's relaxation began in space group C2/m with 20 atoms in the primitive cell, and ended within 0.03 Å of the higher symmetry of space group Im-3."]}, "run_times": {"this_property": ["HSE06 single point with band energies, 2 runs (20 atoms, 32 k-points, spin-polarised): 28 s (bands at 1 k-point) and 40 s (bands at 2 k-points) on 16 vCPUs (AMD EPYC)."]}}